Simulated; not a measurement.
{"formula": "C14H18CuMo4N10O13", "space_group": "P-1", "property": "relaxed structure and formation energy", "method": {"name": "r²SCAN+rVV10", "program": "dft", "known_error": "On molecular and organic crystals with hydrogen in our tests, none with a Hubbard U, it put 14 formation energies 0.1 eV per atom below their measured enthalpies, and made volumes 5% too small, on average. Its competing phases and elements may have used any of our builds. Put on one zero, their energies agreed within 0.13 meV per atom in nine of ten, but about one magnetic run in fifty ended in another state."}, "notes": ["The hull is built from a list of measured and predicted phases of these elements, in the same method. Most of those were relaxed by a learned potential and then loosely by DFT, which in a few left the potential's cell as it was.", "In our tests the cohesive energies of 22 transition metals missed by 0.4 eV per atom on average, and a compound carries its elements' errors in proportion.", "The formation energy leaves out zero-point energy, which matters with so much hydrogen, and in our tests those of compounds rich in N–H bonds lay 0.06 to 0.19 eV per atom below their measured enthalpies.", "An organic compound can lie far above the hull and still keep, since its bonds change only over high barriers.", "The groups are judged by their atoms' distances, and leave out bonds to metals.", "A label such as Mo1 counts that element's sites, in the structure's order.", "Our list of phases has no other structure of this formula, so none was compared.", "r²SCAN binds monovalent Cu in oxides too weakly against divalent Cu and the metal, by about 0.1 eV for each Cu atom in our test against measurement. So it makes Cu₂O unstable against CuO and Cu, though the real one is stable.", "Without a U, the gap in r²SCAN+rVV10 of a compound with moments on an open d shell can be several times too narrow.", "r²SCAN+rVV10 can choose the wrong magnetic order, or give one to a crystal that really has none."], "caution": "Some of these results are doubtful; see the notes after them.", "structure": {"cell": {"a": 7.653, "b": 8.137, "c": 10.301, "alpha": 72.91, "beta": 87.89, "gamma": 79.97}, "sites": [["Cu", "1a", 0, 0, 0], ["Mo", "2i", 0.1619, 0.388, 0.8981], ["Mo", "2i", 0.4124, 0.6521, 0.0719], ["C", "2i", 0.1338, 0.9576, 0.2781], ["C", "2i", 0.1451, 0.3032, 0.5282], ["C", "2i", 0.2321, 0.118, 0.5606], ["C", "2i", 0.2408, 0.1966, 0.2423], ["C", "2i", 0.2561, 0.0065, 0.4801], ["C", "2i", 0.3429, 0.8433, 0.5606], ["C", "2i", 0.3976, 0.6812, 0.5211], ["O", "1c", 0, 0.5, 0], ["O", "2i", 0.0566, 0.2188, 0.88], ["O", "2i", 0.1273, 0.5415, 0.7447], ["O", "2i", 0.2853, 0.8401, 0.9744], ["O", "2i", 0.3086, 0.5818, 0.2231], ["O", "2i", 0.3538, 0.4816, 0.9861], ["O", "2i", 0.3973, 0.2633, 0.8714], ["N", "2i", 0.1175, 0.0415, 0.1484], ["N", "2i", 0.1868, 0.1903, 0.1254], ["N", "2i", 0.2106, 0.0519, 0.3415], ["N", "2i", 0.3047, 0.0186, 0.6817], ["N", "2i", 0.371, 0.8523, 0.6847], ["H", "2i", 0.0273, 0.3257, 0.4643], ["H", "2i", 0.0962, 0.8328, 0.326], ["H", "2i", 0.1084, 0.3413, 0.6198], ["H", "2i", 0.2318, 0.3907, 0.4696], ["H", "2i", 0.2834, 0.6201, 0.5144], ["H", "2i", 0.3001, 0.2996, 0.2589], ["H", "2i", 0.3062, 0.0524, 0.769], ["H", "2i", 0.4616, 0.707, 0.4221], ["H", "2i", 0.4879, 0.5874, 0.5977]], "relaxed_in": "r²SCAN+rVV10", "before_relaxation": {"source": "a measured one from the Crystallography Open Database", "space_group": "P-1", "cell": {"a": 7.751, "b": 8.183, "c": 10.417, "alpha": 74.23, "beta": 89.36, "gamma": 79.98}, "sites": [["Cu", "1a", 0, 0, 0], ["Mo", "2i", 0.1609, 0.3856, 0.9019], ["Mo", "2i", 0.4184, 0.6525, 0.0722], ["C", "2i", 0.1262, 0.9715, 0.2771], ["C", "2i", 0.152, 0.3136, 0.5301], ["C", "2i", 0.2353, 0.1284, 0.5595], ["C", "2i", 0.2464, 0.1984, 0.2426], ["C", "2i", 0.2558, 0.0174, 0.4799], ["C", "2i", 0.3377, 0.8544, 0.5598], ["C", "2i", 0.3858, 0.6904, 0.5204], ["O", "1c", 0, 0.5, 0], ["O", "2i", 0.0545, 0.2193, 0.882], ["O", "2i", 0.1253, 0.5347, 0.7512], ["O", "2i", 0.2854, 0.8352, 0.9783], ["O", "2i", 0.3231, 0.5837, 0.2221], ["O", "2i", 0.3541, 0.4795, 0.9875], ["O", "2i", 0.3925, 0.2577, 0.8743], ["N", "2i", 0.1131, 0.0483, 0.1489], ["N", "2i", 0.1908, 0.1921, 0.1266], ["N", "2i", 0.2094, 0.0613, 0.341], ["N", "2i", 0.3061, 0.0305, 0.68], ["N", "2i", 0.3676, 0.8631, 0.6822], ["H", "2i", 0.0511, 0.336, 0.4695], ["H", "2i", 0.0843, 0.8696, 0.3186], ["H", "2i", 0.1146, 0.3401, 0.6124], ["H", "2i", 0.236, 0.3853, 0.489], ["H", "2i", 0.2816, 0.6407, 0.517], ["H", "2i", 0.3037, 0.2847, 0.2566], ["H", "2i", 0.3118, 0.0703, 0.749], ["H", "2i", 0.4365, 0.7143, 0.4331], ["H", "2i", 0.4704, 0.6098, 0.5854]]}}, "values": {"formation_energy_eV_per_atom": -0.602, "energy_above_hull_meV_per_atom": 195, "cohesive_energy_eV_per_atom": 4.99, "band_gap_eV": 1.7, "gap_is_direct": false, "least_direct_gap_eV": 1.73, "density_g_per_cm3": 2.7, "volume_Å3_per_atom": 10.06, "magnetic_order": "ferromagnetic", "kind_of_order_is_decided_in_this_method": false, "net_moment_μB_per_formula_unit": 1.0, "covalent_groups_of_non_metals_per_formula_unit": {"C7H9N5": 2}, "dimensions_of_bonding": 2, "is_polar": false, "nearest_neighbours_Å": {"N–H": 1.02, "C–H": 1.07, "C–N": 1.31, "Mo–O": 1.7, "Cu–N": 1.94}, "neighbours": {"Cu": "2 N at 1.94 Å and 4 O (2 at 1.95 and 2 at 2.39 Å) [CuN₂O₄ octahedron, uneven bonds, angles 83 to 97°]", "Mo1": "5 O at 1.70 to 2.11 Å and 1 N at 2.41 Å [MoO₅N octahedron, uneven bonds, angles 71 to 104°]", "Mo2": "5 O at 1.71 to 2.09 Å", "C1 and C4": "1 H at 1.07 to 1.08 Å and 2 N at 1.31 to 1.36 Å (N–C–N 109°)", "C2 and C7": "3 H at 1.09 Å and 1 C at 1.48 Å", "C3, C5 and C6": "1 N at 1.33 to 1.41 Å and 2 C at 1.38 to 1.48 Å", "O1": "2 Mo at 1.88 Å (180° apart)", "O2": "1 Mo at 1.77 Å and 1 Cu at 1.95 Å (Mo–O–Cu 136°)", "O3 and O5": "1 Mo at 1.70 to 1.71 Å", "O4": "1 Mo at 1.72 Å and 1 Cu at 2.39 Å (Mo–O–Cu 134°)", "O6": "3 Mo (1 at 1.97, 1 at 2.09 and 1 at 2.11 Å)", "O7": "2 Mo at 1.89 and 1.96 Å (114° apart)", "N1": "1 C at 1.31 Å, 1 N at 1.36 Å (C–N–N 109°) and 1 Cu at 1.94 Å", "N2": "1 C at 1.31 Å, 1 N at 1.36 Å (C–N–N 107°) and 1 Mo at 2.41 Å", "N3": "3 C (2 at 1.36 and 1 at 1.41 Å)", "N4": "1 H at 1.02 Å, 1 C at 1.35 Å and 1 N at 1.35 Å (C–N–N 114°)", "N5": "1 C at 1.33 Å and 1 N at 1.35 Å (C–N–N 105°)", "H1, H2, H3, H4, H5, H6, H8 and H9": "1 C at 1.07 to 1.09 Å", "H7": "1 N at 1.02 Å, facing 1 O at 2.33 Å (N–H···O 118°)"}, "shortest_distances_of_other_pairs_Å": {"Mo–Mo": 3.23, "Cu–Mo": 3.45}, "lowest_mixture_of_other_formulas": [{"formula": "NH4CH2O2N", "space_group": "Ibam", "share_of_atoms": 0.458, "formation_energy_eV_per_atom": -0.731, "structure_is_from": "the Materials Project"}, {"formula": "MoO2", "space_group": "P2_1/c", "share_of_atoms": 0.2, "formation_energy_eV_per_atom": -2.156, "structure_is_from": "the Materials Project"}, {"formula": "C", "share_of_atoms": 0.167}, {"formula": "C3H6N6", "space_group": "P2_1/c", "share_of_atoms": 0.125, "formation_energy_eV_per_atom": -0.23}, {"formula": "N2", "space_group": "P4_2/mnm", "share_of_atoms": 0.033, "formation_energy_eV_per_atom": -0.047, "structure_is_from": "the Materials Project"}, {"formula": "Cu", "share_of_atoms": 0.017}], "energy_above_that_mixture_meV_per_atom": 195}, "measured": ["Measured at 213 K: a = 7.751 Å, b = 8.183 Å, c = 10.417 Å, α = 74.23°, β = 89.36° and γ = 79.98° (Lysenko et al., Inorganic chemistry, 2015; COD 4344852). The relaxed volume is 3.5% smaller. In the measured cell, the relaxed fractional coordinates put every atom but H within 0.12 Å of its measured place, and every H within 0.29 Å. A measured place of H is often rough, above all where it was found with X-rays, which hardly see H and put it too near the atom that it is bonded to."], "notes_on_the_results": {"notes": ["DFT reaches this structure both by itself and after a learned potential has taken the relaxation's first steps. No distortion of lower symmetry was looked for, except any that an order of spins or orbitals brings, so the crystal may be unstable against one.", "Through its 4 O and 2 N, Cu shares corners with 4 Mo. Through its 5 O and 1 N, Mo1 shares an edge with 1 Mo, and corners with 1 Cu and 2 Mo (Mo–O–Mo 149 to 180°). Through its 5 O, Mo2 shares edges with 2 Mo, and corners with 1 Cu and 1 Mo (Mo–O–Mo 149°). That count leaves out C.", "The strongest bonds, judged by their lengths, form layers, and the shortest contact between those is H–H at 2.24 Å. Between atoms other than H it is O–N at 2.95 Å.", "The formation energy is relative to fcc Cu, bcc Mo, graphite, O₂ molecules, N₂ molecules and H₂ molecules.", "The magnetic order is undecided, since the lowest states are too close to rank with confidence. The spins lie 7.7 Å or more apart and hardly couple, so they would be paramagnetic at all but the lowest temperatures.", "The gap depends on the order: in r²SCAN+rVV10 and on the same k-points, another state, with opposed spins and no net moment, has a gap that is 0.06 eV wider.", "The band gap is indirect, from the zone-boundary point k = (0, 0.5, 0.5) to the zone-boundary point k = (0.5, 0, −0.5). Both edges of the gap belong to the minority spin. The least direct gap within one spin lies at the zone-boundary point k = (0.5, 0, −0.5). Here k is in the reciprocal axes of the conventional cell."]}, "run_times": {"relaxation_and_ground_state": ["The learned potential PET-MAD, first guess at the structure, which DFT may not use (60 atoms): 30 s on 4 vCPUs (Intel Xeon).", "r²SCAN+rVV10 single point, 18 runs: from 8 s (60 atoms, 12 k-points, light settings) to 29 s (120 atoms, 9 k-points, spin-polarised, light settings) on 16 vCPUs (AMD EPYC), summing to 5.3 min.", "r²SCAN+rVV10 relaxation, 5 runs (spin-polarised): from 52 s (60 atoms, 12 k-points, 11 steps) to 85 s (60 atoms, 80 k-points, 2 steps) on 16 vCPUs (AMD EPYC), summing to 6.0 min.", "r²SCAN+rVV10 single point with band energies, 2 runs (60 atoms, 80 k-points, spin-polarised): 82 s (bands at 59 k-points) and 1.7 min (bands at 94 k-points) on 16 vCPUs (AMD EPYC).", "Together these used 3.9 vCPU-hours."]}}